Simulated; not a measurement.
{"title": "Infrared bands before and after a step. SiH₃Cl(g) → SiH₂Cl* + H*, at neighbouring atoms of two dimers in one row (bare Si and bare Ge) on Si(001)-2×1", "sort": "dissociative adsorption", "process": "epitaxy on Si from the vapour, or its doping, pretreatment or contamination", "equation": "SiH₃Cl(g) → SiH₂Cl* + H*", "surface": "Si(001)-2×1: rows of dimers, eight to a cell. It is clean. The site is neighbouring atoms of two dimers in one row (Si and Ge), which are bare. In the equation, * marks a group on the surface.", "molecules": ["chlorosilane"], "series": [{"series": "dissociative adsorption, as the reaction changes (crystal: Si; face: (001)-2×1; cover of the other sites: none; at neighbouring atoms of two dimers in one row (bare Si and bare Ge))", "what_changes": "the reaction", "here": "SiH₃Cl(g) → SiH₂Cl* + H*"}, {"series": "dissociative adsorption, as the site's atoms change (reaction: SiH₃Cl(g) → SiH₂Cl* + H*; crystal: Si; face: (001)-2×1; cover of the other sites: none; site: neighbouring atoms of two dimers in one row)", "what_changes": "the site's atoms", "here": "at neighbouring atoms of two dimers in one row (bare Si and bare Ge)"}, {"series": "dissociative adsorption, as the site changes (reaction: SiH₃Cl(g) → SiH₂Cl* + H*; crystal: Si; face: (001)-2×1; cover of the other sites: none; site's atoms: Si and Ge)", "what_changes": "the site", "here": "at neighbouring atoms of two dimers in one row (bare Si and bare Ge)"}], "method": {"structures": "The slab has 7 atomic layers, and was built at the bulk's r²SCAN+rVV10 lattice constants. Its lowest two layers are held, as is the underside's ending of H. The top's reconstruction and cover were chosen, and weren't tested against others. A learned potential (or in a few steps a rule) proposed the step's product, and r²SCAN+rVV10 in our DFT code relaxed it and the surface before the step. Lower forms may exist. The periodic cell is 15.37 by 15.37 Å at 90°, with about 10 Å of vacuum along z. For this record each method relaxed all but the 64 held atoms again, in that same cell, by our quasi-Newton optimiser on VASP's forces, to 0.015 eV/Å unless a doubt says otherwise.", "dft": "Plane-wave PAW DFT in VASP 6.6.1, with a cutoff of 520 eV, the single k-point (0.25, 0.25), Gaussian smearing of 0.02 eV, a dipole correction, and no spin unless a note says so. A value is r²SCAN+rVV10's unless it names another method.", "vibrations": "Each method's force constants are from central differences of its forces, at ±0.03 Å, or ±0.015 Å for an H on C, N, O, F or another H. Only the atoms whose positions are listed move: the added and the reacting groups, some other groups whose bond to H the step stretches, shortens or turns, and some of the atoms that hold them. The others are held in place, and atoms that a translation of the slab relates share their constants.", "bands": "A band gathers nearby modes with one assignment, and gives their summed intensity and their mean wavenumber, weighted by the intensities of r²SCAN+rVV10's modes. Another method's modes, and those with every moving H replaced by D, are matched by overlap, and left out where that is poor. Modes under 300 cm⁻¹ aren't given, nor the slab's own, nor most that are dark because like groups move out of phase. A band's coupling is the kinetic energy that the held neighbours would have as free masses, as a share of its own. It's stated from 4%, where the band is less sure, and the band is left out from 8%, or from 30% for a ligand's own motion. Some that are given still lie among the slab's own phonons, and would mix with them.", "assignments": "Our code makes the assignments, by each bond's share of the potential energy and the bends' kinetic energies. Shares are rough for bends, and for bonds in a ring or a bridge, so a name with a share under half is unsure too. “On” lists a group's bonded neighbours, and a dash says nothing of a bond's order. Symmetric and antisymmetric compare a bridge's bonds to like atoms, and otherwise the like bonds of the atom that is named first. A force constant is the Cartesian one between the bond's two atoms, along the bond, and not a valence one.", "intensities": "An intensity is the usual double-harmonic one, per mole of cells, for only the named directions of the field. The normal one is from the slope of the whole cell's dipole, so it includes the slab's screening, and is that for a field in the vacuum. That slope is found from the forces in fields of ±0.1 V/Å. No in-plane one is given for a structure with spin, a gap under 0.5 eV or Born charges that failed our checks, where a band that looks weak may be strong for a field along the surface.", "anharmonicity": "“With anharmonicity” is an estimate for stretches of H, which takes each bond as a Morse oscillator whose exponent is from DFT's forces at ±0.06 Å, with one exponent for all of a carbon's H. It's rough for hydrogen-bonded groups."}, "known_errors": ["Against 31 measured bands of groups on semiconductors, r²SCAN+rVV10's wavenumbers (with anharmonicity for stretches of H, and otherwise harmonic) are a median 0.6% off, or 12 cm⁻¹, with 12 too high. 30 are within 6%, and the worst is 7% off. Of 23 differences of 20 cm⁻¹ or more between like bands, 23 have the right sign, and their median error is 30%. That passed our marks, which were a median of 2.5%, nine in ten within 6%, four signs in five, and differences to 50%.", "Intensities weren't checked on surfaces. In 21 measured bands of 8 small gases, r²SCAN+rVV10's are a median 18% off, and lie between 0.7 and 1.6 times the measured ones, which are themselves unsure by 10 to 20%.", "On 10 structures, letting one more shell of atoms move moved the bands above 1200 cm⁻¹ by a median of under 0.1% (at most 0.9%), and moved or split the lower ones by a median 0.7% (at most 7.4%). The former's intensities of over 10 km/mol changed by a median of under 1% (at most 87%).", "On 10 structures, a cutoff of 800 eV with finer grids (or on a metal a finer k-mesh and semicore shells) moved the bands above 1200 cm⁻¹ by a median 0.4% (at most 0.9%), and moved or split the lower ones by a median 0.2% (at most 2.1%). The former's intensities of over 10 km/mol changed by a median 3% (at most 25%).", "Wavenumbers are unscaled, and are for this one structure at rest, with its periodic images moving in phase. Overtones, Fermi resonances, line widths, temperature, other conformers and sites, and coupling to groups that are held are all left out."], "after_the_step": {"moving_atoms": "GeSi₂H₃Cl", "modes_given": "11 of 21", "bands": [{"assignment": "antisymmetric Si–H stretch of SiH₂ on Cl and Ge", "at": "Si145", "modes": 1, "harmonic_per_cm": {"r²SCAN+rVV10": 2228, "rev-vdW-DF2": 2154, "PBEsol": 2160}, "with_anharmonicity_per_cm": 2149, "harmonic_with_D_per_cm": 1612, "normal_intensity_km_per_mol": {"r²SCAN+rVV10": 0.3, "rev-vdW-DF2": 0.2, "PBEsol": 0.0}, "bond_Å": {"r²SCAN+rVV10": 1.481, "rev-vdW-DF2": 1.494, "PBEsol": 1.497}, "force_constant_eV_per_Å2": 17.1}, {"assignment": "symmetric Si–H stretch of SiH₂ on Cl and Ge", "at": "Si145", "modes": 1, "harmonic_per_cm": {"r²SCAN+rVV10": 2212, "rev-vdW-DF2": 2134, "PBEsol": 2140}, "with_anharmonicity_per_cm": 2132, "harmonic_with_D_per_cm": 1582, "normal_intensity_km_per_mol": {"r²SCAN+rVV10": 15, "rev-vdW-DF2": 16, "PBEsol": 13}, "bond_Å": {"r²SCAN+rVV10": 1.481, "rev-vdW-DF2": 1.494, "PBEsol": 1.497}, "force_constant_eV_per_Å2": 17.1}, {"assignment": "Si–H stretch of SiH on three Si", "at": "Si11", "modes": 1, "harmonic_per_cm": {"r²SCAN+rVV10": 2152, "rev-vdW-DF2": 2071, "PBEsol": 2085}, "with_anharmonicity_per_cm": 2071, "harmonic_with_D_per_cm": 1548, "normal_intensity_km_per_mol": {"r²SCAN+rVV10": 12, "rev-vdW-DF2": 11, "PBEsol": 9.0}, "bond_Å": {"r²SCAN+rVV10": 1.493, "rev-vdW-DF2": 1.507, "PBEsol": 1.508}, "force_constant_eV_per_Å2": 16.0}, {"assignment": "scissor of SiH₂ on Cl and Ge", "at": "Si145", "modes": 1, "harmonic_per_cm": {"r²SCAN+rVV10": 930, "rev-vdW-DF2": 897, "PBEsol": 880}, "harmonic_with_D_per_cm": 674, "normal_intensity_km_per_mol": {"r²SCAN+rVV10": 22, "rev-vdW-DF2": 23, "PBEsol": 20}}, {"assignment": "wag of SiH₂ on Cl and Ge", "at": "Si145", "modes": 1, "harmonic_per_cm": {"r²SCAN+rVV10": 788, "rev-vdW-DF2": 755, "PBEsol": 744}, "harmonic_with_D_per_cm": 592, "normal_intensity_km_per_mol": {"r²SCAN+rVV10": 110, "rev-vdW-DF2": 96, "PBEsol": 93}}, {"assignment": "twist of SiH₂ on Cl and Ge", "at": "Si145", "modes": 1, "harmonic_per_cm": {"r²SCAN+rVV10": 676, "rev-vdW-DF2": 645, "PBEsol": 641}, "harmonic_with_D_per_cm": 487, "normal_intensity_km_per_mol": {"r²SCAN+rVV10": 0.0, "rev-vdW-DF2": 0.0, "PBEsol": 0.0}}, {"assignment": "bend of SiH on three Si", "at": "Si11", "modes": 2, "harmonic_per_cm": {"r²SCAN+rVV10": 624, "rev-vdW-DF2": 597, "PBEsol": 585}, "range_per_cm": [621, 629], "harmonic_with_D_per_cm": 458, "normal_intensity_km_per_mol": {"r²SCAN+rVV10": 0.1, "rev-vdW-DF2": 0.1, "PBEsol": 0.1}}, {"assignment": "Si–Cl stretch of Cl on Si", "at": "Cl146", "modes": 1, "harmonic_per_cm": {"r²SCAN+rVV10": 535, "rev-vdW-DF2": 509, "PBEsol": 527}, "harmonic_with_D_per_cm": 522, "normal_intensity_km_per_mol": {"r²SCAN+rVV10": 14, "rev-vdW-DF2": 14, "PBEsol": 14}, "bond_Å": {"r²SCAN+rVV10": 2.058, "rev-vdW-DF2": 2.079, "PBEsol": 2.064}, "force_constant_eV_per_Å2": 14.7}, {"assignment": "rock of SiH₂ on Cl and Ge", "at": "Si145", "share_percent": 79, "modes": 1, "harmonic_per_cm": {"r²SCAN+rVV10": 476, "rev-vdW-DF2": 455, "PBEsol": 449}, "harmonic_with_D_per_cm": 366, "normal_intensity_km_per_mol": {"r²SCAN+rVV10": 0.1, "rev-vdW-DF2": 0.0, "PBEsol": 0.0}}, {"assignment": "Ge–Si stretch of SiH₂ on Cl and Ge", "at": "Si145", "modes": 1, "harmonic_per_cm": {"r²SCAN+rVV10": 355, "rev-vdW-DF2": 340, "PBEsol": 344}, "harmonic_with_D_per_cm": 342, "normal_intensity_km_per_mol": {"r²SCAN+rVV10": 0.2, "rev-vdW-DF2": 0.1, "PBEsol": 0.2}, "bond_Å": {"r²SCAN+rVV10": 2.367, "rev-vdW-DF2": 2.382, "PBEsol": 2.372}, "force_constant_eV_per_Å2": 8.9}], "agreement": "rev-vdW-DF2's wavenumbers lie a mean 4.1% below r²SCAN+rVV10's, and it agrees on the order of 13 of 13 pairs of bands 20 to 200 cm⁻¹ apart. PBEsol's wavenumbers lie a mean 4.2% below r²SCAN+rVV10's, and it agrees on the order of 13 of 13 pairs of bands 20 to 200 cm⁻¹ apart.", "positions_Å": "Si11 8.45 7.66 13.77; Ge15 8.37 11.53 13.73; Si145 8.00 11.50 16.07; Cl146 9.43 10.25 16.85; H147 7.80 7.68 15.12; H148 6.67 10.96 16.41; H149 8.18 12.85 16.66"}, "difference_spectrum": {"about": "r²SCAN+rVV10's harmonic spectrum of the moving groups alone, after the step less before, for a field along the normal, with Gaussian lines 20 cm⁻¹ wide at half height. These are its largest peaks above 1000 cm⁻¹ that come from the bands given, each as the km/mol of one line of the same height. A band that only shifts makes a loss beside a gain, though one of the two can be too low or too weak to be listed. Gases aren't included. Nor are any groups that were held, whose intensities can change by as much or more, as an adsorbate screens or turns them.", "peaks": [{"per_cm": 2212, "gain": 15, "mostly": "symmetric Si–H stretch of SiH₂ on Cl and Ge"}, {"per_cm": 2152, "gain": 12, "mostly": "Si–H stretch of SiH on three Si"}]}, "notes": ["No bands were calculated before the step, where the reacting site has only bare atoms."], "run_times": ["r²SCAN+rVV10 relaxation in VASP, after a rough warm-up in PBEsol (149 atoms): 2,059 s on 32 vCPUs (AMD EPYC).", "r²SCAN+rVV10 force constants and dipole derivatives by finite differences in VASP, after a rough warm-up in PBEsol, 2 runs (149 atoms): 10,013 to 11,796 s each on 32 vCPUs (AMD EPYC).", "r²SCAN+rVV10 forces in two fields along the normal in VASP, after a rough warm-up in PBEsol (149 atoms): 1,199 s on 32 vCPUs (AMD EPYC).", "rev-vdW-DF2 relaxation in VASP, after a rough warm-up in PBEsol (149 atoms): 1,606 s on 16 vCPUs (AMD EPYC).", "rev-vdW-DF2 force constants and dipole derivatives by finite differences in VASP, after a rough warm-up in PBEsol (149 atoms): 23,061 s on 16 vCPUs (AMD EPYC).", "rev-vdW-DF2 forces in two fields along the normal in VASP, after a rough warm-up in PBEsol (149 atoms): 1,196 s on 16 vCPUs (AMD EPYC).", "PBEsol relaxation in VASP, after a rough warm-up in PBEsol (149 atoms): 986 s on 16 vCPUs (AMD EPYC).", "PBEsol force constants and dipole derivatives by finite differences in VASP, after a rough warm-up in PBEsol (149 atoms): 8,465 s on 16 vCPUs (AMD EPYC).", "PBEsol forces in two fields along the normal in VASP, after a rough warm-up in PBEsol (149 atoms): 830 s on 16 vCPUs (AMD EPYC)."]}